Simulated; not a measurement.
{"formula": "GdPt", "space_group": "Pnma", "property": "Bader charges", "method": {"name": "r²SCAN, with Bader's analysis of the density", "program": "our DFT code", "known_error": "In our tests on over 100 crystals, our DFT code's and VASP's mean charges of an element differed by 0.01 e in the median, and by about 0.3 e at most, in perchlorates, where our DFT code's match a calculation with all the electrons."}, "notes": ["A Bader charge is not an oxidation state: in a salt it's usually smaller, and in an alloy it also counts how the atoms share the space.", "Our own script averages the atoms' charges, and gives any maximum of the density on a bond between two like atoms of a non-metal or metalloid to those atoms.", "Electrons between the atoms, as in an electride, count as an atom's unless the density has a maximum there.", "The values leave out spin–orbit coupling.", "The remaining notes are on the crystal's structure and ground state.", "r²SCAN can choose the wrong magnetic order in a metal."], "structure": {"cell": {"a": 7.174, "b": 4.492, "c": 5.612}, "sites": [["Gd", "4c", 0.1824, 0.25, 0.1408], ["Pt", "4c", 0.0442, 0.25, 0.6548]], "relaxed_in": "r²SCAN", "starting_structure": "a measured one from the Crystallography Open Database"}, "values": {"mean_charges_e": {"Gd": 1.58, "Pt": -1.58}, "mean_basin_volumes_Å3": {"Gd": 17.4, "Pt": 27.8}}, "ground_state": {"method": "r²SCAN", "program": "our DFT code", "energy_above_hull_meV_per_atom": 0, "magnetic_order": "ferromagnetic"}, "run_times": {"this_property": ["Our DFT code, r²SCAN single point with Bader charges (8 atoms, 480 k-points, spin-polarised): 56 s on 16 vCPUs (AMD EPYC)."]}}